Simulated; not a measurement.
{"formula": "CaIrO3", "space_group": "Cmcm", "property": "relaxed structure and formation energy", "method": {"name": "r²SCAN", "program": "Our DFT code, and our DFT code for spin–orbit coupling, in r²SCAN's locally collinear form", "known_error": "On oxides and halides in our tests, it missed measured formation enthalpies by 0.07 eV per atom and volumes by 1% on average. Its competing phases and elements may have used any of our builds. Put on one zero, their energies agreed within 0.13 meV per atom in nine of ten, but about one magnetic run in fifty ended in another state."}, "notes": ["A learned potential took the relaxation's first steps, and DFT finished it. No distortion of lower symmetry was looked for, except any that an order of spins or orbitals brings, so the crystal may be unstable against one.", "The values with spin–orbit coupling rest on a further run, with no atom moved and the spins started along c. All the others leave it out. In our tests on six compounds, our DFT code and VASP differed by 0.01 eV per atom on average in the coupling's effect on the formation energy.", "The hull is built from a list of measured and predicted phases of these elements, in the same method. Most of those were relaxed by a learned potential and then loosely by DFT, which in a few left the potential's cell as it was.", "In our tests the cohesive energies of 22 transition metals missed by 0.4 eV per atom on average, and a compound carries its elements' errors in proportion.", "The states at the Fermi level are averaged over about 0.1 eV.", "A label such as O1 counts that element's sites, in the structure's order.", "The formation energy is relative to fcc Ca, fcc Ir and O₂ molecules.", "Without a U, r²SCAN can turn an insulating oxide or halide with moments into a metal.", "The magnetic orders were compared without spin–orbit coupling, which is strong on Ir, and can change which is lowest.", "r²SCAN can give a metal moments that are too large, or that the real one lacks, and can choose the wrong order."], "caution": "Some of these results are doubtful; see the notes after them.", "structure": {"cell": {"a": 3.17, "b": 9.778, "c": 7.288}, "sites": [["Ca", "4c", 0, 0.2483, 0.25], ["Ir", "4a", 0, 0, 0], ["O", "4c", 0, 0.9217, 0.25], ["O", "8f", 0, 0.3745, 0.5506]], "relaxed_in": "r²SCAN", "before_relaxation": {"source": "a measured one from the Crystallography Open Database", "space_group": "Cmcm", "cell": {"a": 3.136, "b": 9.884, "c": 7.299}, "sites": [["Ca", "4c", 0, 0.2504, 0.25], ["Ir", "4a", 0, 0, 0], ["O", "4c", 0, 0.925, 0.25], ["O", "8f", 0, 0.3728, 0.5504]]}}, "values": {"formation_energy_eV_per_atom": -1.901, "energy_above_hull_meV_per_atom": 0, "cohesive_energy_eV_per_atom": 5.45, "band_gap_eV": 0.0, "states_at_fermi_level_per_eV_per_atom": 0.24, "unenhanced_sommerfeld_coefficient_mJ_per_K2_per_mol_of_atoms": 0.56, "density_g_per_cm3": 8.24, "volume_Å3_per_atom": 11.3, "magnetic_order": "antiferromagnetic", "kind_of_order_is_decided_in_this_method": false, "net_moment_μB_per_formula_unit": 0.0, "formation_energy_with_spin_orbit_eV_per_atom": -1.92, "band_gap_with_spin_orbit_eV": 0.0, "states_at_fermi_level_with_spin_orbit_per_eV_per_atom": 0.28, "dimensions_of_bonding": 3, "is_polar": false, "nearest_neighbours_Å": {"Ir–O": 1.98, "Ca–O": 2.32}, "neighbours": {"Ca": "8 O (2 at 2.32, 4 at 2.46 and 2 at 2.51 Å) [1 more O at 3.19 Å]", "Ir": "6 O (2 at 1.98 and 4 at 2.04 Å) [IrO₆ octahedron, angles 78 to 102°]", "O1": "2 Ir at 1.98 Å (134° apart) and 2 Ca at 2.32 Å", "O2": "2 Ir at 2.04 Å (102° apart) and 3 Ca (2 at 2.46 and 1 at 2.51 Å)"}, "shortest_distances_of_other_pairs_Å": {"Ca–Ir": 3.04, "Ca–Ca": 3.17, "Ir–Ir": 3.17}, "lowest_mixture_of_other_formulas": [{"formula": "Ca5Ir3O12", "space_group": "P-62m", "share_of_atoms": 0.8, "formation_energy_eV_per_atom": -2.159, "structure_is_from": "OQMD"}, {"formula": "IrO2", "space_group": "P4_2/mnm", "share_of_atoms": 0.18, "formation_energy_eV_per_atom": -0.949, "structure_is_from": "the Materials Project"}, {"formula": "Ir", "share_of_atoms": 0.02}], "energy_above_that_mixture_meV_per_atom": -2}, "measured": ["Measured at 293 K: a = 3.136 Å, b = 9.884 Å and c = 7.299 Å (Martin et al., American Mineralogist, 2007; COD 9010357). The relaxed volume is 0.1% smaller. In the measured cell, the relaxed fractional coordinates put every atom within 0.04 Å of its measured place.", "The measured magnetic order is antiferromagnetic, in a stripe pattern, with slight canting, at 10 K, by resonant x-ray diffraction, on a single crystal (Ohgushi et al., arXiv:1108.4523, 2011).", "The measured Néel temperature is 115 K (quoted by Moretti Sala et al., arXiv:1402.0893, 2014).", "The measured direction of the moments is along the 7.3 Å axis, at 10 K, by resonant x-ray diffraction and symmetry, on a single crystal (Ohgushi et al., arXiv:1108.4523, 2011).", "The measured bulk modulus is 181 GPa, fitted with a pressure derivative of 2.3, by diamond-anvil compression to 8 GPa, on a single crystal (Ballaran et al., American Mineralogist, 2007).", "A real order can be non-collinear, or repeat over a longer distance than any of the few arrangements that are calculated.", "Measured: band gap 0.34 eV (post-perovskite, resistivity).", "Measured: saturation moment per atom 0.008 μB (polycrystal, 5 K, SQUID magnetometry).", "Measured: volume 11.34 Å³/atom (diffraction).", "Measured: volume 11.31 Å³/atom (293 K, diffraction)."], "notes_on_the_results": {"notes": ["Through its 8 O, Ca shares faces with 2 Ca, edges with 4 Ca and 6 Ir, and corners with 4 Ir. Through its 6 O, Ir shares edges with 6 Ca and 2 Ir, and corners with 4 Ca and 2 Ir (Ir–O–Ir 134°).", "Learned potentials relaxed some other structures of this formula and put them higher, and DFT didn't calculate them, so one may still be lower. The nearest is in space group Pnma, and is estimated to lie about 40 meV per atom higher.", "The relaxed crystal is itself among the listed phases, one from the Materials Project, and the Materials Project or the COD lists a sample in its space group.", "The magnetic order is undecided, since the lowest states are too close to rank with confidence.", "It has no gap, as the valence and conduction bands overlap, by at least 0.40 eV.", "With spin–orbit coupling it has no gap, as the valence and conduction bands overlap by at least 0.17 eV. Without it there is none, as they overlap by at least 0.40 eV. The two overlaps come from different k-points, so a change in them needn't all be the coupling's.", "With the coupling, single spins ended up to 23° from their starting order and axis, so its changes include that.", "With spin–orbit coupling, Ir's spin density can point many ways within each atom, and r²SCAN has no unique form for that. The run with it takes the locally collinear form, which follows the spin's direction at each point. The gap and Ir's spin can depend strongly on that choice, and on the code. The projected form, which is our DFT code's default and takes only the spin along one axis, tends to give narrower gaps, and the multicollinear form wider ones. None is known to be the most accurate. We haven't tested this form's energies or densities of states against another code."]}, "run_times": {"relaxation_and_ground_state": ["Our DFT code, r²SCAN single point, 19 runs: from 6 s (10 atoms, 288 k-points, light settings) to 84 s (20 atoms, 160 k-points, spin-polarised, light settings) on 4 vCPUs, summing to 10 min.", "Our DFT code, r²SCAN relaxation, 3 runs (10 atoms, spin-polarised): from 28 s (400 k-points, 6 steps) to 51 s (864 k-points, 4 steps) on 4 vCPUs, summing to 1.9 min.", "Our DFT code, r²SCAN relaxation, 2 runs (20 atoms, spin-polarised): 4 s (432 k-points, 4 steps) and 4 s (192 k-points, 5 steps) on one H100 GPU.", "Our DFT code, r²SCAN single point with band energies (20 atoms, 432 k-points, bands at 188 k-points, spin-polarised): 69 s on 16 vCPUs (Intel Xeon Platinum 8488C).", "Our DFT code, r²SCAN single point with band energies, 2 runs (20 atoms, 432 k-points, spin-polarised): 83 s (bands at 10 k-points) and 1.7 min (bands at 14 k-points) on 4 vCPUs (Intel Xeon 6975P-C).", "Our DFT code, r²SCAN single point with band energies (20 atoms, 108 k-points, bands at 12 k-points, with the density of states on a finer mesh, spin-polarised): 4.6 min on 4 vCPUs (Intel Xeon).", "Our DFT code, r²SCAN+SOC single point with band energies (20 atoms, 108 k-points, bands at 12 k-points, with a search for the band edges over many further k-points, with the density of states on a finer mesh): 30 min on 4 vCPUs (Intel Xeon).", "Together these used 3.6 vCPU-hours and 8 s of an H100."]}}